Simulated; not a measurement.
{"material": "amorphous SiO₂/largely crystalline HfO₂ with an oxide layer of 75% Tb and 25% Y", "family": "dipole layers between amorphous silica and largely crystalline hafnia", "design": {"dopant": "Tb", "codopant": "Y", "share": 25}, "added_cations_1e14_per_cm2": {"Tb": 5.44, "Y": 1.81}, "method": "Learned potentials made this structure. NEP89 quenched the two films, and PET-MAD relaxed them, and then, with every mass set to 25 u, melted the middle of the stack at 5000 K, held it at 3200 K for 4.5 ps, cooled it to 1400 K in 9 ps and then to 100 K, and relaxed it. r²SCAN in our DFT code at 500 eV (PAW, Γ point, dipole correction) then relaxed it for up to 12 steps, towards 0.12 eV/Å. Atoms tagged 0 stayed where the potentials put them, and those tagged 2 moved as one body. The undoped stacks' and crystalline oxides' values were calculated beforehand in our DFT code, with the same PAW files. A threshold shift is the vacuum step of a blank, which is the same stack with a layer of HfO₂, less this stack's. The learned potential is poor for open 4f shells, so it melted Y in place of Tb, and only the DFT relaxation tells the two apart. There Tb is trivalent, with its 4f electrons held in the core, so their levels are left out of the gap.", "check_against_measurements": "This method missed its check: for six elements, differences between mean shifts were 0.32 V off, where 0.25 was allowed and predicting no change gives 0.44. That supports a large change's direction, and not its size. The other quantities are unchecked. No measured shift was compared for Tb. Measured with Y alone, in other stacks: −0.14 V for 0.1 nm of its oxide, and −0.22 V for 0.7 nm (Zheng et al., IEEE Transactions on Electron Devices, 2022).", "limits": "There is no silicon channel, gate metal or fixed charge, and the layer was put at the interface by hand. The potentials have no explicit long-range electrostatics. PET-MAD's energies favour large dipoles more than r²SCAN's do, so it probably exaggerates differences between layers. The slab's free faces can set its gap. The melt's height is fixed by an assumed volume for each oxide, which the added thickness mostly repeats.", "note": "This is one small glass. Its step scatters from glass to glass by 0.6 to 1.2 V, depending on the layer, so only the mean of many is a prediction. A state's shares are as our DFT code divides it among the atoms, and another division would give other shares.", "caution": "Some of these results are doubtful; see the notes after them.", "zero_of_the_shifts": "The blank only adds HfO₂ to HfO₂, which should shift nothing, yet its vacuum step lies 0.26 ± 0.05 V from that of the stack with no layer, for an unknown cause. So the zero of these shifts is unsure by about that much, and those from the blank were mostly more negative than the measured ones.", "threshold_shift_of_all_cells_V": {"mean": -0.45, "standard_error": 0.07, "cells": 126, "mean_from_the_stack_with_no_layer": -0.193}, "r2SCAN": {"vacuum_step_hafnia_less_silica_eV": -0.148, "slab_gap_eV": 3.957, "highest_filled_state_shares": {"O": 0.95, "Si": 0.0, "Hf": 0.05, "Tb": 0.0, "Y": 0.0}, "lowest_empty_state_shares": {"O": 0.63, "Si": 0.28, "Hf": 0.01, "Tb": 0.07, "Y": 0.01}, "threshold_shift_V": -1.44, "largest_force_left_eV_per_angstrom": 0.083, "dopants": {"Tb": {"effective_coordination_number": 5.38, "oxygen_bond_angstrom": 2.307, "share_of_its_oxygens_on_Si": 0.44, "share_of_its_oxygens_on_Hf": 0.56}, "Y": {"effective_coordination_number": 5.82, "oxygen_bond_angstrom": 2.311, "share_of_its_oxygens_on_Si": 0.45, "share_of_its_oxygens_on_Hf": 0.55}}, "Si_O_Si_bridges": 40, "oxygens_on_one_Si": 15, "O_O_bonds": 0}, "structure_from_the_learned_potentials": {"cell_angstrom": [10.5, 10.5, 29.0], "elements": "O Si O O Si O O O O O O O Si Si O O Si Si O O Si O O O O O O Si Si O Si Si O Si Si Si O Si O O O Si Si O O O O O Si Si O O Si Si O O O O O O Si O O O O Si O O O O Si O O O O Hf O O Hf O O O O O O O Hf O O O O O O Hf O O O O Hf O O O Hf Hf O O Hf Hf O O O O O O O O Hf O Hf O Hf Hf O Hf O Hf O Hf O Hf Hf O Hf O O Hf O Hf Hf O O Hf O Hf Tb Tb Tb O Tb Tb O O O O O Y O O O O Tb Y O O", "tags": "11101010001001110000010010011111101100010101111100010010000101001011001012222211221111222121212211221211112221111112122212222121211121212221121111111111111111111111", "positions_angstrom": [[9.103, 8.571, 12.375], [9.006, 9.462, 11.026], [8.993, 2.574, 11.666], [10.174, 3.996, 5.074], [3.523, 4.801, 9.269], [6.128, 1.006, 5.552], [5.801, 1.176, 10.185], [4.032, 7.667, 8.176], [0.287, 7.834, 7.39], [8.171, 8.088, 7.74], [2.354, 5.011, 10.226], [9.475, 1.37, 5.466], [5.433, 10.312, 6.447], [9.492, 7.224, 13.203], [9.656, 8.646, 9.755], [4.719, 9.337, 10.097], [9.619, 8.668, 8.14], [2.504, 10.096, 6.708], [2.319, 4.42, 5.453], [2.261, 8.677, 5.906], [0.765, 8.012, 5.846], [6.926, 6.692, 9.848], [1.303, 0.606, 6.335], [10.314, 9.224, 5.235], [4.558, 0.509, 16.058], [5.412, 8.695, 6.129], [7.575, 3.194, 5.376], [2.538, 2.865, 12.78], [7.849, 0.118, 15.628], [0.568, 6.908, 12.921], [6.379, 5.312, 10.5], [8.577, 3.007, 10.181], [2.658, 4.464, 13.166], [4.936, 7.294, 6.872], [7.106, 5.509, 13.281], [10.276, 1.63, 12.053], [6.409, 2.52, 7.679], [6.594, 1.3, 8.74], [6.242, 6.45, 7.319], [10.1, 1.298, 13.586], [8.523, 5.543, 8.298], [5.811, 10.18, 10.954], [10.264, 0.127, 6.119], [8.095, 1.71, 9.31], [8.522, 6.014, 12.682], [7.278, 0.622, 17.092], [5.011, 4.95, 9.712], [7.345, 1.31, 14.631], [9.132, 2.937, 5.783], [0.816, 5.0, 5.707], [6.099, 10.469, 7.929], [9.976, 0.267, 11.182], [6.217, 2.586, 6.053], [9.75, 4.507, 8.172], [5.241, 7.881, 16.424], [9.269, 3.171, 7.387], [0.504, 5.069, 7.305], [4.152, 6.164, 5.995], [0.719, 6.55, 5.142], [2.587, 7.918, 10.391], [3.755, 4.588, 6.226], [6.446, 6.528, 14.346], [2.544, 9.824, 8.3], [3.454, 4.271, 7.789], [7.306, 4.011, 10.361], [7.463, 6.754, 8.311], [3.413, 7.1, 14.075], [9.878, 3.86, 9.649], [3.888, 0.28, 6.306], [4.923, 3.544, 5.727], [3.406, 8.732, 9.3], [9.679, 10.195, 7.582], [9.153, 2.992, 17.224], [2.662, 2.46, 21.906], [10.436, 2.452, 22.1], [4.066, 7.701, 22.396], [2.694, 0.703, 23.857], [7.946, 0.704, 23.857], [10.041, 4.237, 18.478], [9.421, 7.343, 14.823], [10.43, 5.948, 22.105], [7.94, 4.202, 23.871], [9.058, 4.412, 20.158], [0.744, 2.827, 19.089], [4.875, 2.923, 14.838], [5.495, 10.317, 12.542], [9.313, 4.199, 22.396], [2.69, 4.2, 23.866], [0.255, 0.697, 23.915], [1.973, 9.57, 14.571], [2.653, 5.946, 21.908], [3.919, 6.218, 18.261], [7.903, 5.946, 21.91], [4.841, 4.252, 18.167], [7.912, 2.462, 21.91], [10.436, 9.446, 22.097], [6.096, 4.982, 19.548], [1.022, 5.61, 18.696], [1.404, 2.451, 23.488], [7.942, 7.699, 23.861], [1.09, 7.924, 17.019], [5.501, 7.706, 23.926], [0.786, 0.575, 14.949], [2.649, 9.525, 19.823], [1.411, 7.872, 19.854], [6.97, 7.487, 18.61], [4.066, 4.203, 22.395], [6.654, 2.454, 23.493], [5.182, 9.451, 22.104], [6.037, 2.627, 17.931], [6.141, 9.81, 19.168], [1.218, 2.386, 11.85], [3.658, 2.155, 18.12], [3.419, 4.162, 19.997], [9.341, 9.215, 18.228], [0.251, 7.7, 23.92], [10.451, 7.532, 18.486], [5.506, 0.703, 23.918], [9.318, 7.697, 22.393], [5.499, 4.202, 23.924], [8.023, 9.431, 19.752], [4.072, 0.704, 22.392], [2.69, 7.699, 23.863], [6.65, 5.952, 23.496], [5.187, 2.455, 22.103], [3.299, 2.234, 16.007], [5.179, 5.954, 22.109], [5.022, 7.944, 18.404], [2.66, 9.45, 21.907], [2.626, 6.111, 19.778], [7.735, 5.939, 19.791], [9.012, 0.581, 20.126], [1.402, 9.447, 23.488], [3.945, 2.423, 12.16], [7.912, 9.45, 21.908], [2.495, 2.21, 19.778], [0.248, 4.198, 23.922], [9.323, 0.699, 22.39], [6.652, 9.451, 23.49], [3.847, 0.702, 20.313], [3.387, 4.193, 16.533], [1.398, 5.946, 23.492], [8.996, 6.042, 17.957], [5.326, 0.709, 17.953], [4.824, 9.12, 14.706], [7.444, 7.189, 16.221], [1.381, 7.596, 14.995], [2.248, 2.027, 14.221], [2.435, 6.415, 12.012], [10.083, 0.945, 18.109], [7.4, 9.718, 10.748], [3.796, 9.546, 18.189], [1.412, 1.417, 16.61], [1.372, 0.431, 19.414], [9.014, 7.636, 20.295], [4.504, 5.2, 14.921], [7.138, 9.218, 15.225], [3.962, 7.748, 20.278], [6.084, 4.996, 16.633], [9.49, 0.098, 15.874], [5.872, 2.117, 13.078], [7.222, 3.03, 16.119], [5.99, 5.529, 12.043], [7.086, 4.018, 13.88]]}, "structure_after_r2SCAN": {"cell_angstrom": [10.5, 10.5, 29.0], "elements": "O Si O O Si O O O O O O O Si Si O O Si Si O O Si O O O O O O Si Si O Si Si O Si Si Si O Si O O O Si Si O O O O O Si Si O O Si Si O O O O O O Si O O O O Si O O O O Si O O O O Hf O O Hf O O O O O O O Hf O O O O O O Hf O O O O Hf O O O Hf Hf O O Hf Hf O O O O O O O O Hf O Hf O Hf Hf O Hf O Hf O Hf O Hf Hf O Hf O O Hf O Hf Hf O O Hf O Hf Tb Tb Tb O Tb Tb O O O O O Y O O O O Tb Y O O", "tags": "11101010001001110000010010011111101100010101111100010010000101001011001012222211221111222121212211221211112221111112122212222121211121212221121111111111111111111111", "positions_angstrom": [[8.975, 8.601, 12.356], [8.916, 9.464, 10.993], [8.853, 2.592, 11.65], [10.174, 3.996, 5.074], [3.443, 4.792, 9.271], [6.128, 1.006, 5.552], [5.768, 1.206, 10.163], [4.032, 7.667, 8.176], [0.287, 7.834, 7.39], [8.171, 8.088, 7.74], [2.229, 4.992, 10.169], [9.475, 1.37, 5.466], [5.433, 10.312, 6.447], [9.332, 7.253, 13.195], [9.618, 8.632, 9.756], [4.674, 9.354, 10.065], [9.619, 8.668, 8.14], [2.504, 10.096, 6.708], [2.319, 4.42, 5.453], [2.261, 8.677, 5.906], [0.765, 8.012, 5.846], [6.908, 6.698, 9.842], [1.303, 0.606, 6.335], [10.314, 9.224, 5.235], [4.266, 0.609, 15.976], [5.412, 8.695, 6.129], [7.575, 3.194, 5.376], [2.365, 2.851, 12.674], [7.569, 0.176, 15.568], [0.404, 6.931, 12.921], [6.313, 5.326, 10.465], [8.508, 3.03, 10.154], [2.465, 4.44, 13.094], [4.936, 7.294, 6.872], [6.983, 5.502, 13.262], [10.133, 1.633, 12.001], [6.409, 2.52, 7.679], [6.594, 1.3, 8.74], [6.242, 6.45, 7.319], [9.953, 1.267, 13.519], [8.523, 5.543, 8.298], [5.746, 10.206, 10.923], [10.264, 0.127, 6.119], [8.09, 1.704, 9.289], [8.385, 6.036, 12.653], [6.983, 0.729, 17.017], [4.917, 5.036, 9.706], [7.091, 1.35, 14.546], [9.132, 2.937, 5.783], [0.816, 5.0, 5.707], [6.099, 10.469, 7.929], [9.858, 0.282, 11.114], [6.217, 2.586, 6.053], [9.75, 4.507, 8.172], [4.899, 7.925, 16.292], [9.269, 3.171, 7.387], [0.504, 5.069, 7.305], [4.152, 6.164, 5.995], [0.719, 6.55, 5.142], [2.538, 7.914, 10.353], [3.755, 4.588, 6.226], [6.281, 6.514, 14.291], [2.544, 9.824, 8.3], [3.454, 4.271, 7.789], [7.21, 4.009, 10.269], [7.463, 6.754, 8.311], [3.227, 7.116, 13.961], [9.831, 3.867, 9.654], [3.888, 0.28, 6.306], [4.923, 3.544, 5.727], [3.378, 8.726, 9.285], [9.679, 10.195, 7.582], [8.809, 3.088, 17.088], [2.201, 2.547, 21.761], [9.975, 2.539, 21.956], [3.605, 7.788, 22.251], [2.233, 0.79, 23.712], [7.485, 0.791, 23.712], [9.656, 4.342, 18.344], [9.234, 7.387, 14.804], [9.969, 6.035, 21.96], [7.479, 4.29, 23.727], [8.649, 4.497, 20.013], [0.339, 2.932, 18.982], [4.659, 3.001, 14.72], [5.381, 10.378, 12.486], [8.852, 4.286, 22.251], [2.229, 4.287, 23.722], [-0.206, 0.784, 23.771], [1.842, 9.548, 14.56], [2.192, 6.033, 21.764], [3.51, 6.296, 18.111], [7.442, 6.033, 21.766], [4.473, 4.331, 18.067], [7.452, 2.549, 21.766], [9.976, 9.534, 21.952], [5.67, 5.094, 19.461], [0.637, 5.721, 18.504], [0.943, 2.538, 23.343], [7.482, 7.786, 23.716], [0.724, 8.168, 16.965], [5.04, 7.793, 23.781], [0.572, 0.528, 14.913], [2.229, 9.611, 19.665], [0.99, 7.95, 19.755], [6.554, 7.579, 18.521], [3.605, 4.29, 22.251], [6.194, 2.541, 23.348], [4.722, 9.538, 21.959], [5.686, 2.715, 17.874], [5.718, 9.88, 19.05], [1.051, 2.394, 11.746], [3.296, 2.264, 17.993], [3.006, 4.252, 19.861], [8.882, 9.268, 18.072], [-0.21, 7.787, 23.776], [10.055, 7.643, 18.373], [5.045, 0.79, 23.774], [8.857, 7.784, 22.248], [5.038, 4.29, 23.78], [7.601, 9.507, 19.61], [3.611, 0.792, 22.247], [2.23, 7.786, 23.718], [6.189, 6.039, 23.351], [4.726, 2.542, 21.958], [3.018, 2.326, 15.865], [4.718, 6.041, 21.965], [4.612, 8.023, 18.264], [2.199, 9.537, 21.763], [2.219, 6.199, 19.63], [7.33, 6.02, 19.664], [8.596, 0.651, 19.984], [0.942, 9.534, 23.343], [3.764, 2.443, 12.012], [7.451, 9.537, 21.764], [2.092, 2.3, 19.629], [-0.212, 4.285, 23.777], [8.862, 0.786, 22.246], [6.192, 9.538, 23.345], [3.427, 0.78, 20.162], [3.075, 4.282, 16.362], [0.938, 6.034, 23.347], [8.598, 6.145, 17.828], [4.952, 0.819, 17.883], [4.492, 9.239, 14.614], [7.153, 7.275, 16.186], [1.214, 7.568, 15.017], [2.069, 1.961, 14.075], [2.261, 6.419, 11.976], [9.656, 1.049, 17.988], [7.318, 9.714, 10.689], [3.401, 9.623, 18.04], [1.132, 1.536, 16.472], [0.972, 0.523, 19.238], [8.604, 7.722, 20.157], [4.29, 5.272, 14.827], [6.842, 9.284, 15.184], [3.539, 7.834, 20.122], [5.755, 5.062, 16.568], [9.216, 0.144, 15.786], [5.713, 2.188, 12.965], [6.874, 3.073, 16.041], [5.895, 5.484, 12.003], [6.986, 4.013, 13.839]]}, "notes_on_the_results": {"known_limit": "Where our DFT code holds a lanthanide's 4f shell in the core, it uses pslibrary's PAW files with an added f projector. That projector was set by agreement with VASP, so a repeat in VASP isn't wholly independent. "}, "run_times": ["melt and quench of 2 cells with the learned potential PET-MAD, 64 runs (164 atoms): 2,499 to 4,549 s each on 4 vCPUs (AMD EPYC, Intel Xeon).", "r²SCAN relaxation in our DFT code, 127 runs (164 atoms): 147 to 1,082 s each on 16 vCPUs (AMD EPYC, Intel Xeon).", "HSE06 single point in our DFT code, 4 runs (164 atoms): 562 to 1,181 s each on 16 vCPUs (AMD EPYC, Intel Xeon)."]}